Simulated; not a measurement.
{"formula": "NiGaO3", "space_group": "P-1", "property": "magnetic ordering temperature, exchange couplings and magnons", "method": {"name": "r²SCAN+U (U = 2.4 eV on Ni) fit to collinear orders' energies, with a classical Monte Carlo", "program": "The DFT code and UppASD 6.0.2", "known_error": "On oxides and fluorides with a U it was mostly too low, and came within a quarter of the measured ordering temperature for 7 of 9 in our first test but only 1 of 11 in a second, where it gave 0.1 to 2 times the measured one, and it was far too high for a ferromagnetic iodide."}, "notes": ["The couplings are from the energies of collinear orders, with the relaxed crystal held. 26 runs were made, in cells of up to 20 atoms. The k-meshes have 96 to 210 points.", "The magnons are from linear spin-wave theory without anisotropy.", "The Curie–Weiss temperature is much rougher than an ordering temperature, and can have the wrong sign where couplings compete.", "A coupling's neighbours are the number of such pairs that an atom of its first site has, on average.", "With the same couplings, quantum spins S would have mean-field and Curie–Weiss temperatures (S + 1)/S times as large as these classical ones.", "With a U the couplings and magnons may still be too strong. Classical spins order too low, which can hide that in the temperature.", "The remaining notes are on the crystal's structure and ground state.", "In our tests on oxides, the gap in r²SCAN with a U missed measured ones by 0.5 eV on average, and was about as often too wide as too narrow.", "r²SCAN+U can choose the wrong magnetic order, or give one to a crystal that really has none."], "caution": "Some of these results are doubtful; see the notes after them.", "structure": {"cell": {"a": 4.871, "b": 4.927, "c": 5.187, "alpha": 62.45, "beta": 89.3, "gamma": 62.32}, "sites": [["Ni", "2i", 0.1546, 0.1928, 0.4626], ["Ga", "2i", 0.3578, 0.7831, 0.0734], ["O", "2i", 0.049, 0.0075, 0.2537], ["O", "2i", 0.2529, 0.2919, 0.7481], ["O", "2i", 0.4294, 0.3167, 0.2421]], "relaxed_in": "r²SCAN+U (U = 2.4 eV on Ni)", "starting_structure": "a calculated one from the Alexandria database"}, "values": {"neel_temperature_K": 27, "mean_field_temperature_K": 37, "curie_weiss_temperature_K": 15, "model_keeps_the_order": true, "magnon_bandwidth_meV": 27, "fastest_magnon_speed_km_per_s": 4.7, "slowest_magnon_speed_km_per_s": 2.3, "mean_spins_with_what_they_induce_μB": {"Ni": 1.0}, "chief_couplings": [{"pair": "Ni–Ni", "distance_Å": 2.83, "neighbours": 1, "spins": "parallel", "J_meV": 1.12}, {"pair": "Ni–Ni", "distance_Å": 2.91, "neighbours": 2, "spins": "opposed", "J_meV": -1.66}, {"pair": "Ni–Ni", "distance_Å": 4.12, "neighbours": 1, "spins": "opposed", "J_meV": -0.18}, {"pair": "Ni–Ni", "distance_Å": 4.87, "neighbours": 2, "spins": "opposed", "J_meV": 0.1}, {"pair": "Ni–Ni", "distance_Å": 4.93, "neighbours": 2, "spins": "opposed", "J_meV": -0.08}, {"pair": "Ni–Ni", "distance_Å": 5.07, "neighbours": 2, "spins": "parallel", "J_meV": 0.1}, {"pair": "Ni–Ni", "distance_Å": 5.19, "neighbours": 2, "spins": "parallel", "J_meV": 0.34}, {"pair": "Ni–Ni", "distance_Å": 5.25, "neighbours": 2, "spins": "opposed", "J_meV": 0.72}, {"pair": "Ni–Ni", "distance_Å": 5.44, "neighbours": 3, "spins": "parallel", "J_meV": 0.73}, {"pair": "Ni–Ni", "distance_Å": 5.54, "neighbours": 1, "spins": "opposed", "J_meV": -0.84}, {"pair": "Ni–Ni", "distance_Å": 5.59, "neighbours": 1, "spins": "parallel", "J_meV": 0.71}, {"pair": "Ni–Ni", "distance_Å": 5.74, "neighbours": 1, "spins": "parallel", "J_meV": 1.79}]}, "ground_state": {"method": "r²SCAN+U", "program": "dft", "energy_above_hull_meV_per_atom": 113, "magnetic_order": "antiferromagnetic"}, "notes_on_the_results": {"notes": ["Some of its fitted couplings may be false, so none of these values can be relied on.", "They are fitted to E = −Σ J e·e over pairs of unit vectors, so a positive J favours parallel spins. There are 15 couplings, out to 7.1 Å, which take in those of longer bonds. Of the couplings, 1 is too small to tell from none, and taken as none. The fit has no separate term for 8 bonds within that reach. The fit misses the energies by 0.04 meV per spin, where those energies span 8.7 meV per spin.", "All of one atom's couplings add up to: Ni +9.53 meV. In such a sum each counts as positive where it favours this order. In the model, parallel spins lie 2.9 meV per spin above this order, with the structure held.", "In the model this order is stable against every small turn, so no spiral, canting or other order lies lower.", "The fit has strong couplings of opposite signs at about 5.4 Å. They may stand in for a longer bond that it lacks, in which case its ordering temperature and magnons may be far off."]}, "run_times": {"this_property": ["r²SCAN+U single point, 26 runs (spin-polarised): from 9 s to 23 s (both of those: 20 atoms, 96 k-points) on 16 vCPUs (AMD EPYC), summing to 6.1 min.", "UppASD, classical Heisenberg Monte Carlo temperature scan with the model's ground state and spin waves (4 spins and 40 couplings per cell, supercells of some thousands of spins): 16 s on 16 vCPUs (Intel Xeon).", "Together these used 1.7 vCPU-hours."]}}